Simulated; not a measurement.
{"formula": "YTaIr2Al", "space_group": "I-4m2", "property": "electric field gradients and quadrupole couplings", "method": {"name": "r²SCAN", "program": "dft", "known_error": "These runs use's own PAW data, which differ from the ground state's."}, "notes": ["The gradients are for atoms at rest. Vzz is the tensor's principal value of largest size. A coupling is the size of eQVzz/h, for the isotope's tabulated quadrupole moment Q (Stone, IAEA, INDC(NDS)-0833, 2021).", "Spin–orbit coupling is left out, which can move the gradients at and beside Ta and Ir. In our tests it moved some heavy elements' by next to nothing, and Bi's in Bi₂Se₃ by over half."], "caution": "Some of these results are doubtful; see the notes after them.", "values": {"sites": {"Y": {"Vzz_1e21_V_per_m2": 7.59, "asymmetry": 0.0}, "Ta": {"Vzz_1e21_V_per_m2": 5.6, "asymmetry": 0.0, "isotope": "181Ta", "quadrupole_coupling_size_MHz": 429, "highest_NQR_line_MHz": 92.0}, "Ir": {"Vzz_1e21_V_per_m2": -23.4, "asymmetry": 0.7, "Vzz_axis": "along c (towards a neighbouring Ir)", "isotope": "191Ir", "quadrupole_coupling_size_MHz": 462, "highest_NQR_line_MHz": 249}, "Al": {"Vzz_1e21_V_per_m2": 0.8, "asymmetry": 0.0, "isotope": "27Al", "quadrupole_coupling_size_MHz": 2.83, "highest_NQR_line_MHz": 0.85}}}, "structure": {"cell": {"a": 4.11, "c": 11.28}, "sites": [["Y", "2a", 0, 0, 0], ["Ta", "2c", 0, 0.5, 0.25], ["Ir", "4e", 0, 0, 0.3861], ["Al", "2d", 0, 0.5, 0.75]], "relaxed_in": "r²SCAN", "starting_structure": "a calculated one from the Alexandria database"}, "ground_state": {"method": "r²SCAN", "program": "dft", "energy_above_hull_meV_per_atom": 38, "magnetic_order": "none"}, "notes_on_the_results": {"notes": ["By Löwdin's projections in the DFT code, Ir's d orbitals hold 8.02 electrons, and dxy + dx²−y² − (dxz + dyz)/2 − dz² is +0.14, with z along the axis of Vzz. These counts move charge from anions to cations, so they compare only between sites with like neighbours, and to about 0.03 electron. A positive imbalance makes Vzz more positive, but uneven p orbitals, which aren't counted, often outweigh it.", "The gradient at Ir is less sure than the known error says.", "At Y, Ta and Al, a coarser mesh of k-points may change the gradient by up to a quarter, or by 0.04 × 10²¹ V/m² where it is small."]}, "run_times": {"this_property": ["r²SCAN single point with electric field gradients (5 atoms, 4,000 k-points): 3.2 min on 4 vCPUs (Intel Xeon).", "r²SCAN single point with electric field gradients on a coarser k-mesh as a check (5 atoms, 1,944 k-points): 64 s on 4 vCPUs (Intel Xeon).", "r²SCAN single point (5 atoms, 864 k-points): 15 s on 4 vCPUs (AMD EPYC).", "Together these used 18 vCPU-minutes."]}}